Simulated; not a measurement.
{"film": "amorphous SiOₓ with x = 1.75", "guest": "Pt", "charge": "0", "method": "Plane-wave PAW DFT in our DFT code, at Γ, in fixed periodic cells with one added atom of the guest. Many starts were proposed by a learned potential, and r²SCAN found every structure here, with a cutoff of 330 eV, coarse grids and a held total spin. Energies are single points at those structures, with a free spin and the program's search for lower electronic states, in r²SCAN, r²SCAN+rVV10 and PBEsol at 570 eV, and in HSE06 and DD-PBE0 at 510 eV. (The cutoffs are smooth, and the program's warnings quote their upper ends, 10% higher.) Another method may prefer another site, spin or path than r²SCAN's. DD-PBE0 is PBE0 with 1/ε∞ of exact exchange, here 0.43. A full shell with a wide gap was tested for a magnetic state only in r²SCAN. There is no spin–orbit coupling, and no thermal or zero-point term. A cell's highest filled and lowest empty Kohn–Sham levels are given where they lie at the guest, shifted for its images, which can put them outside the gap.", "cells": "The film is modelled by 5 periodic cells, with no surface, which were chosen from 12 for a low energy and a wide gap. Each was built from chosen groups, with no dangling bond, by Wooten, Winer and Weaire's bond switching on our own rough springs, at a chosen 2.2 g/cm³, so its chemistry is assumed, and a deposited film has more defects. The learned potential PET-MAD-S 1.6 then relaxed each, with or without a brief anneal, and kept whichever of 30 or more local disturbances lowered it, and r²SCAN+rVV10 relaxed it to zero stress. This record uses 2 of them.", "check_against_measurements": "This film and charge haven't been checked. In the method's main check, which it missed, singly charged ions' barriers in SiO₂ and As₂Se₃ were about a quarter too low. Six looser comparisons were from 56% too low to 31% too high, and four disputed or doubtful measurements were missed by factors of 2 to 9.", "known_errors": "Cells' barriers scatter by a median 21% of their mean. A missed chain leaves a barrier too high, and a missed site too low. Searched twice as hard from another seed, 11 barriers under 2.8 eV moved by a mean of 7% (37% at worst). Higher ones are usually too high: 11 moved by a mean of 12% (39% at worst), mostly downwards. The RPA, at r²SCAN's structures, differed from 113 full shells' barriers by a mean of 4%, and VASP's r²SCAN from 14 barriers by 1%. In cells four times as large, 9 barriers at charge +1 moved by a mean of 1.4%, and 3 other saddles weren't found again. Real films have rarer and deeper traps, and other defects, than a few small cells do.", "film_alone": {"atoms_in_a_cell": {"Si": 40, "O": 70}, "density_g_per_cm3": 2.28, "r²SCAN_permittivity_at_Γ_as_a_median_of_three_cells": {"static": 4.16, "optical": 2.35}, "gap_at_Γ_eV": {"r²SCAN": 4.88, "r²SCAN+rVV10": 4.83, "PBEsol": 4.38, "HSE06": 5.78, "DD-PBE0": 8.06}}, "definitions": "A cell's barrier is the highest top on the lowest chain of hops found that takes the guest from its lowest site to a site at least 10 Å away, and counts from the lowest site. The search, in r²SCAN, pulled the guest from the low sites in many directions, ran elastic bands between some of them, converged the saddles that mattered, and relaxed to both sides of each. The other methods were run only at the first site and r²SCAN's one or two highest tops, so they can miss their own highest. It's that atom's own barrier, with no field and no other defect. The charge is the whole cell's, and the barrier has no correction for its images. The film's strain energy is that of its atoms as they stand, with the guest taken away, over the untouched film. Its lasting change compares the last site with the first, each emptied and relaxed. Two of the film's atoms count as bonded up to 0.33 Å over their covalent radii's sum, unless both are Si, Ge, B or P and they share two or more N, O or C neighbours. A bond is listed as broken or made only if their distance also changes by over 0.5 Å, and a metal's contacts with metals, Si or Ge aren't listed.", "this_charge's_mean_energy_over_the_stablest_at_mid-gap_eV": {"r²SCAN": 0.0, "HSE06": 0.0}, "mean_barrier_eV": {"r²SCAN": 2.58, "r²SCAN+rVV10": 2.54, "PBEsol": 2.08, "HSE06": 2.56, "DD-PBE0": 2.79}, "methods_spread_percent_of_r²SCAN's": 28, "methods_agree_on_the_cells'_order": true, "rates": {"about": "log₁₀ of the rate a second of such a move, from each method's mean barrier, with an assumed prefactor of 10¹³ a second, no field, and the film and the charge unchanged. An error of 0.2 eV is 1.5 powers of ten at 400 °C.", "100 °C": {"r²SCAN": -21.8, "r²SCAN+rVV10": -21.3, "PBEsol": -15.1, "HSE06": -21.6, "DD-PBE0": -24.7, "r²SCAN's_slowest_and_fastest_cells": [-23.0, -20.7]}, "400 °C": {"r²SCAN": -6.3, "r²SCAN+rVV10": -6.0, "PBEsol": -2.6, "HSE06": -6.2, "DD-PBE0": -7.9, "r²SCAN's_slowest_and_fastest_cells": [-7.0, -5.7]}}, "by_cell": {"cell 1": {"search": "7 paths that a learned potential proposed, 428 pulls (32 of them drawing together atoms of the film that had lost a bond) and 20 bands met 132 sites and 61 converged saddles, in 14,603 force calls, of which the last 3,799 gained little or nothing.", "barrier_eV": {"r²SCAN": 2.49, "r²SCAN+rVV10": 2.45, "PBEsol": 1.97, "HSE06": 2.48, "DD-PBE0": 2.74}, "r²SCAN": {"lowest_site": {"film's_bonds_changed": {"broken": {"Si–Si": 1}}, "neighbours_Å": "Si 2.20, Si 2.23", "cell's_moment_μB": 0, "highest_filled_level": {"over_the_film's_valence_edge_eV": 0.53, "share_on_the_guest": 0.84}, "lowest_empty_level": {"over_the_film's_valence_edge_eV": 4.49, "share_on_the_guest": 0.38}, "film's_strain_energy_eV": 2.59, "atoms_within_3.6_Å_of_the_guest_xyz": "Si 0.35 0.01 2.17; Si -1.49 1.59 0.46; O 2.09 -1.60 -0.86; O 1.28 0.21 -2.48; O -1.47 2.39 -0.98; O 0.97 -1.46 2.48; O 1.46 1.17 2.46; O -1.01 2.77 1.49; O -2.97 1.13 0.97; O -0.82 0.16 3.30; O 1.18 3.21 -0.71; Si 2.48 -0.89 -2.28; Si -0.21 3.21 -1.59"}, "highest_top": {"distance_from_the_lowest_site_Å": 6.0, "film's_bonds_changed_since_then": {"broken": {"Si–Si": 2}, "made": {"Si–Si": 1}}, "neighbours_Å": "Si 2.27, Si 2.28, Si 2.51, Si 2.62", "cell's_moment_μB": 0, "highest_filled_level": {"over_the_film's_valence_edge_eV": 0.25, "share_on_the_guest": 0.3}, "lowest_empty_level": {"over_the_film's_valence_edge_eV": 3.29, "share_on_the_guest": 0.4}, "film's_strain_energy_eV": 5.25, "atoms_within_3.6_Å_of_the_guest_xyz": "Si -2.00 -1.03 0.26; Si -0.45 -0.18 2.22; Si 0.34 -2.38 -0.71; Si -0.08 2.38 1.08; O -2.03 -0.53 1.85; O 0.84 -1.16 2.42; O -2.80 -0.50 -1.06; O 1.50 -2.11 -1.79; O -0.88 3.14 -0.12; O 1.01 -3.09 0.62; Si 1.87 -2.24 1.72; O 1.46 2.90 1.27; O -2.51 -2.54 0.47"}, "hops": [{"top_eV": 1.41, "neighbours_at_the_top_Å": "Si 2.19, Si 2.19", "next_site_eV": 0.31, "neighbours_there_Å": "Si 2.19, Si 2.22, O 2.32", "guest_moves_Å": 5.3, "film's_largest_move_Å": 1.6, "lesser_sites_passed": 2}, {"top_eV": 2.27, "neighbours_at_the_top_Å": "Si 2.28, Si 2.29, Si 2.42, O 2.45, Si 2.87", "next_site_eV": 0.96, "neighbours_there_Å": "Si 2.21, Si 2.22", "guest_moves_Å": 4.1, "film's_largest_move_Å": 1.4, "lesser_sites_passed": 1}, {"top_eV": 2.49, "neighbours_at_the_top_Å": "Si 2.27, Si 2.28, Si 2.51, Si 2.62", "next_site_eV": 1.59, "neighbours_there_Å": "Si 2.18, Si 2.23, O 2.46", "guest_moves_Å": 3.6, "film's_largest_move_Å": 1.3, "lesser_sites_passed": 1}, {"top_eV": 1.76, "neighbours_at_the_top_Å": "Si 2.18, Si 2.29, Si 2.91", "next_site_eV": 1.17, "neighbours_there_Å": "Si 2.30, Si 2.32, Si 2.49, Si 2.65", "guest_moves_Å": 1.0, "film's_largest_move_Å": 1.1}, {"top_eV": 1.48, "neighbours_at_the_top_Å": "Si 2.19, Si 2.20", "next_site_eV": 0.5, "neighbours_there_Å": "Si 2.20, Si 2.23, O 2.40", "guest_moves_Å": 3.7, "film's_largest_move_Å": 2.1, "lesser_sites_passed": 2}, {"top_eV": 1.25, "neighbours_at_the_top_Å": "Si 2.17, Si 2.21, Si 2.83", "next_site_eV": 1.06, "neighbours_there_Å": "Si 2.19, Si 2.23, O 2.55, O 2.61, Si 2.75, Si 2.77", "guest_moves_Å": 1.7, "film's_largest_move_Å": 0.7}], "film's_bonds_changed_at_the_end": {"broken": {"Si–Si": 1}, "made": {"Si–Si": 1}}, "lasting_change_in_the_film_eV": 0.0}}, "cell 2": {"search": "11 paths that a learned potential proposed, 415 pulls (41 of them drawing together atoms of the film that had lost a bond) and 14 bands met 107 sites and 48 converged saddles, in 12,766 force calls, of which the last 3,846 gained little or nothing.", "barrier_eV": {"r²SCAN": 2.67, "r²SCAN+rVV10": 2.64, "PBEsol": 2.18, "HSE06": 2.64, "DD-PBE0": 2.84}, "r²SCAN": {"lowest_site": {"film's_bonds_changed": {"broken": {"Si–Si": 1}}, "neighbours_Å": "Si 2.22, Si 2.24, O 2.41", "cell's_moment_μB": 0, "highest_filled_level": {"over_the_film's_valence_edge_eV": 0.56, "share_on_the_guest": 0.57}, "film's_strain_energy_eV": 2.36, "atoms_within_3.6_Å_of_the_guest_xyz": "Si -2.11 0.34 0.63; Si -0.59 1.40 -1.65; O 1.69 -1.60 0.61; O -2.21 -0.55 1.99; Si 0.63 -2.52 1.55; O -0.36 0.50 -3.00; O -3.09 -0.28 -0.51; O 1.83 2.64 0.34; Si -1.03 -1.36 2.74; Si 1.04 2.95 -1.08; O -2.73 1.76 1.13; Si 3.18 -1.05 1.11; O -1.97 2.26 -1.91"}, "highest_top": {"distance_from_the_lowest_site_Å": 8.0, "film's_bonds_changed_since_then": {"broken": {"Si–Si": 2}, "made": {"Si–Si": 1}}, "neighbours_Å": "Si 2.23, Si 2.32, Si 2.55, Si 2.57", "cell's_moment_μB": 0, "highest_filled_level": {"over_the_film's_valence_edge_eV": 0.21, "share_on_the_guest": 0.31}, "lowest_empty_level": {"over_the_film's_valence_edge_eV": 3.4, "share_on_the_guest": 0.35}, "film's_strain_energy_eV": 5.59, "atoms_within_3.6_Å_of_the_guest_xyz": "Si 0.54 1.25 1.76; Si 2.24 0.53 -0.23; Si -0.62 -1.53 1.95; Si 0.15 1.99 -1.61; O 2.13 1.28 1.26; O -0.61 2.42 1.52; O -0.46 -2.75 0.88; O 2.68 -0.96 -0.79; O 0.75 -2.37 -1.82; O -1.25 2.63 -1.04; Si -1.87 2.52 0.45; O -2.94 1.28 0.52; Si 2.24 -1.80 -2.10"}, "hops": [{"top_eV": 1.63, "neighbours_at_the_top_Å": "Si 2.21, Si 2.23, Si 2.76", "next_site_eV": 1.05, "neighbours_there_Å": "Si 2.18, Si 2.22, O 2.23", "guest_moves_Å": 3.3, "film's_largest_move_Å": 1.2, "lesser_sites_passed": 1}, {"top_eV": 1.57, "neighbours_at_the_top_Å": "Si 2.20, Si 2.24, Si 2.41, Si 2.46, O 2.55", "next_site_eV": 0.19, "neighbours_there_Å": "Si 2.20, Si 2.20, O 2.33", "guest_moves_Å": 2.1, "film's_largest_move_Å": 1.3, "lesser_sites_passed": 1}, {"top_eV": 2.67, "neighbours_at_the_top_Å": "Si 2.23, Si 2.32, Si 2.55, Si 2.57", "next_site_eV": 1.31, "neighbours_there_Å": "Si 2.18, Si 2.19, O 2.30", "guest_moves_Å": 3.9, "film's_largest_move_Å": 1.8, "lesser_sites_passed": 1}, {"top_eV": 1.94, "neighbours_at_the_top_Å": "Si 2.19, Si 2.21, O 2.62", "next_site_eV": 0.44, "neighbours_there_Å": "Si 2.19, Si 2.19, O 2.26", "guest_moves_Å": 3.3, "film's_largest_move_Å": 1.8}], "film's_bonds_changed_at_the_end": {"broken": {"Si–Si": 1}, "made": {"Si–Si": 1}}, "lasting_change_in_the_film_eV": 0.0}}}, "run_times": ["further relaxations at one charge, in r²SCAN at the searches' cutoff, in our DFT code, 2 runs (111 atoms): 80 to 85 s each on one H100.", "a stretch of the search for hops, in r²SCAN at the searches' cutoff, in our DFT code, 4 runs (111 atoms): 296 to 1,147 s each on one H100.", "searches for saddles and their ends with a learned potential, and not DFT, 4 runs (111 atoms): 404 to 431 s each on one shared H100.", "saddles from proposed paths, in r²SCAN at the searches' cutoff, in our DFT code, 2 runs (111 atoms): 86 to 99 s each on one H100.", "bands that could complete a lower chain, in r²SCAN at the searches' cutoff, in our DFT code (111 atoms): 41 s on one H100.", "single points in r²SCAN, with the search for lower states, in our DFT code, 6 runs (110 to 111 atoms): 160 to 1,029 s each on 8 vCPUs (AMD EPYC 9755).", "single points in r²SCAN, then r²SCAN+rVV10, then PBEsol, with the search for lower states, in our DFT code, 4 runs (111 atoms): 172 to 346 s each on 8 vCPUs (AMD EPYC 9755).", "single points in HSE06, then DD-PBE0, with the search for lower states, in our DFT code, 4 runs (111 atoms): 27 to 36 s each on one H100.", "relaxations of the film with the guest taken out, in r²SCAN at the searches' cutoff, in our DFT code, 2 runs (110 atoms): 180 to 258 s each on 4 vCPUs (AMD EPYC 9755)."]}